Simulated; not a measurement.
{"formula": "AgBiCr2O8", "space_group": "I-4", "property": "point defect", "of": {"defect": "interstitial H"}, "method": {"name": "r²SCAN supercell at one k-point, searched from several starting structures in PBEsol, corrected for its size, and set against HSE06's band edges", "program": "VASP 6.6.1, with our DFT code for the band edges and the permittivity, and pydefect 0.10.1 for the correction"}, "notes": ["Charges from +1 to −1 were calculated, in a supercell of 60 atoms whose images lie 9.9 Å apart. There, at one mean-value k-point, away from Γ, VASP relaxed 13 defect structures with PBEsol, and then, with r²SCAN, the best at each charge that the defect held. A relaxation stops, often at its first step in the second functional, once it is predicted to gain under 4 meV more in the first or 8 meV in the second, and that gain is counted. One that runs out of steps may have up to 50 meV left. The size correction (after Kumagai and Oba) uses a static permittivity taken as 139 to over 200 by axis. In our DFT code's perturbation theory with r²SCAN a polar vibration is imaginary, at 24i cm⁻¹, so the crystal has no static permittivity of its own, and that vibration is taken as real and very soft.", "The band edges are HSE06's, by our DFT code, 2.5 eV apart. Aligned by the mean electrostatic potential, HSE06's valence-band top lies 0.71 eV below r²SCAN's, and its conduction-band bottom 0.32 eV above r²SCAN's, whose gap is 1.52 eV with the supercell's settings. These values leave out spin–orbit coupling, which narrows the ground state's gap by 0.21 eV. Unless it is said below, a deep level stays put while those edges move, so its depth changes by that edge's shift.", "Only its likeliest places were calculated, so a lower one may have been missed. Only the nearest neighbours are listed, so longer bonds may be left out.", "The remaining notes are on the crystal's structure and ground state.", "The gap in r²SCAN is typically 20 to 30% too narrow, by our tests.", "With spin–orbit coupling a gap in r²SCAN is usually too narrow, so it needn't be nearer the real one than the gap without."], "caution": "Some of these results are doubtful; see the notes after them.", "values": {"stable_charges": null, "transition_levels": null, "formation_energy_with_fermi_level_at_valence_band_top_eV": null, "formation_energy_with_fermi_level_in_mid_gap_eV": null}, "structure": {"cell": {"a": 5.069, "c": 11.626}, "sites": [["Ag", "2a", 0, 0, 0], ["Bi", "2c", 0, 0.5, 0.25], ["Cr", "2b", 0, 0, 0.5], ["Cr", "2d", 0, 0.5, 0.75], ["O", "8g", 0.1232, 0.2398, 0.4201], ["O", "8g", 0.1295, 0.7435, 0.8259]], "relaxed_in": "r²SCAN", "starting_structure": "a measured one from the Crystallography Open Database"}, "ground_state": {"method": "r²SCAN", "program": "our DFT code", "energy_above_hull_meV_per_atom": 0, "magnetic_order": "none"}, "notes_on_the_results": {"notes": ["By its imaginary polar vibration the perfect crystal would distort at 0 K, and these numbers are for the undistorted form.", "The defect's levels aren't settled, since at a charge of −1 a run didn't finish or didn't settle.", "The study goes on without counting those runs of the defect, so none of the numbers below is settled. As the Fermi level rises through the gap, the defect's charge goes from +1 to 0. (+1/0) lies 1.98 eV above the valence-band top and 0.56 eV below the conduction-band bottom. A missing state could only deepen the donor level.", "At a charge of +1, it has 1 O at 1.03 Å. At a charge of 0, with one unpaired electron and 73% of the atoms' spin on one Cr, it has 1 O at 1.00 Å.", "Formation energy, not settled: 0.19 eV with the Fermi level in mid-gap (−1.08 eV at the valence-band top and 0.90 eV at the conduction-band bottom), with a chemical potential, counted from the element at 0 K, of −1.26 eV for H, in equilibrium with solid Ag₂CrO₄ from the Materials Project, solid Bi₆Cr₂O₁₅ from the Materials Project, solid CrO₂ from the Materials Project and solid H₂O from the Materials Project. By these energies the crystal can't form from O₂ at 1000 K and 1 bar (−1.10 eV for O), so the growth that needs the least of that gas is taken, whether or not it is the best. Steam and other gaseous compounds are counted only as solids at 0 K, so in a crystal that hydrogen reduces easily the true energy is higher. Where the energy is below zero, the defect would form until it had moved the Fermi level. From H₂ gas at 1000 K and 1 bar, whatever else that would form, H⁺ costs −1.64 eV with the Fermi level at the valence-band top.", "At a charge of 0 the defect can capture a hole from the valence-band top, which frees 1.98 eV. Its luminescence isn't settled, since its levels aren't, so these numbers are only for information. The atoms then move, by 3.9 amu^½ Å in mass-weighted distance, and give 0.77 eV to phonons, so the emission peaks at 1.21 eV. Of that relaxation, 0.27 eV is the correction for the cell's size, mostly for the ions' polarisation beyond it. The motion and its forces are only those within the cell. By the forces that set off that motion, the phonons' mean energy is 69 meV, and so the Huang–Rhys factor is 11. That makes the band 0.55 eV wide at half its height in the cold, and 0.58 eV at 300 K. The two states' parabolas cross 0.47 eV up, which is the classical barrier to capture without light. Any error in HSE06's gap passes into these energies.", "At a charge of −1 at least one starting structure didn't settle, or rearranged the whole cell, and is left out."], "on_the_method": {"known_error": "This sort of defect wasn't checked systematically, but donors' levels deeper than 0.1 eV were 0.4 eV from measured ones on average, and anion vacancies' 0.6 eV; formation energies were 0.5 eV off for Schottky and Frenkel pairs, nearly all in halides, and a like calculation of neutral oxygen vacancies was 0.8 eV off."}}, "run_times": {"this_property": ["Our DFT code, r²SCAN single point (12 atoms, 75 k-points): 8 s on 4 vCPUs (Intel Xeon).", "Our DFT code, HSE06 single point with band energies (12 atoms, 75 k-points, bands at 5 k-points): 2.1 min on 16 vCPUs (Intel Xeon).", "Our DFT code, r²SCAN single point with band energies (12 atoms, 128 k-points, bands at 4 k-points): 11 s on 4 vCPUs (Intel Xeon).", "Our DFT code, r²SCAN DFPT Γ-point phonons, permittivity and Born charges with their ground state (12 atoms, 128 k-points, further k-points of its own for the field's response): 30 s on 16 vCPUs (AMD EPYC).", "Our DFT code, r²SCAN DFPT Γ-point phonons with their ground state (12 atoms, 432 k-points): 62 s on 16 vCPUs (AMD EPYC).", "pydefect, finite-size charge corrections, 18 runs: 2 to 4 s each on 4 vCPUs, summing to 53 s.", "Its runs, timed or not, include those on the perfect crystal, and any on an element, but not those behind its hull of competing phases."]}}